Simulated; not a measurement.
{"fragment": "MoBr", "formula": "MoBr", "face": "tetragonal MoSi₂(112)", "about": "Part of a network of reactions for the thermal atomic layer deposition of MoSi2 on itself. The slab was cut from the crystal at rev-vdW-DF2's lattice (a = 3.215, c = 7.867 Å), and is 8.3 Å thick, with its lowest 57% of atoms held and Si outermost. In rev-vdW-DF2 it had the lowest surface energy of 19 endings of 9 low-index faces that aren't polar, each in its smallest cell, at chemical potentials midway between those of the film's equilibria with its two neighbouring solids. In rev-vdW-DF2's tests of this slab with Cl, CO and an adatom, a finer k-mesh than the energies' moved an energy of adsorption by up to 0.02 eV (1.8%), a wider cell (where the site was the same) by 0.03 eV (2.3%), and more held layers by 0.09 eV (7.4%), where the percentages are of those energies' mean size. Its outer atoms shift off their symmetric places, in patterns that lie within 0.02 eV a cell of one another. The film is taken to be this form of the crystal, though it may grow in another, or be amorphous.", "method": "Plane-wave PAW DFT. rev-vdW-DF2 made the structures and vibrations, from starts that learned potentials proposed, and r²SCAN+rVV10, optB88-vdW and RPBE are single points on those structures. optB88-vdW is close kin to rev-vdW-DF2, so their agreement shows little, and RPBE has no dispersion, so it binds large fragments too weakly. A star marks what is adsorbed. Each fragment is alone in its cell on a clean face, where a film that grows is crowded and rough. Energies are electronic, with no zero-point energy unless they say so. The slab is Mo24Si60, with its lowest 48 atoms held, in a cell of 1.24 nm² by 25 Å, with a dipole correction. Its k-mesh is 2×2 shifted for structures and 3×3 for energies, which are extrapolated from a Gaussian smearing of 0.2 eV. Each energy had a search for lower electronic states. rev-vdW-DF2's also tested for a magnet, and the other methods have spin only where it found one. Free molecules and solids were relaxed in rev-vdW-DF2 too, in cells and meshes of their own, and each method has one cutoff for them and the slab. Atoms count as bonded within 1.22 times the sum of their covalent radii plus 0.1 Å, and hollows of different stacking aren't told apart. Wavenumbers are with the slab held still, so by the reduced mass the stretch of a bond to one of its atoms is too low, by up to about half where that atom is much the lighter.", "search": "The learned potential PET-MAD relaxed 40 starts, which were made by docking it at random sites. It then tried 16 changes to the lowest. Another learned potential relaxed 48 more starts. DFT relaxed 5 of the proposed structures.", "known_errors": ["Against 9 binding energies of H, O and small molecules on Ru, Rh and Ir, derived from measurements, the mean absolute error was 0.33 eV (29% of the mean size) in rev-vdW-DF2, 0.49 (43%) in r²SCAN+rVV10, 0.33 (29%) in optB88-vdW and 0.29 (25%) in RPBE. In rev-vdW-DF2, all of them were too strong. RPBE's error is mostly that of NH₃ and two alkanes, which it binds too weakly or not at all. In rev-vdW-DF2, 7 differences between them of over 0.2 eV (0.61 on average) were 25% off, and 100% had the right sign. So rev-vdW-DF2 missed our pass mark (0.2 eV and 25%, with differences under 50% off and 85% right in sign). Trends between faces are barely tested. No measured case had a halogen, a precursor or a large ligand, or was on Mo or a compound.", "In all 26 whole reactions that were checked against tabulated enthalpies (of metal halides, carbonyls and RuO₄), all four methods put the way from the gaseous precursor to the film too far uphill, by a mean 1.6 to 1.9 eV a molecule (47% to 57% of the mean size). Their spread doesn't show this error, and how it's shared among the steps is unknown.", "A random 75 early fragments were searched again, about three times as hard and from another seed. In rev-vdW-DF2 that found a state over 0.1 eV lower (3% of a mean formation energy) in 6 of them, by at most 0.8 eV. The larger ones among them had had about 50 to 65 starts on PET-MAD, where later ones have 112."], "formation_energy_eV": {"reaction": "Mo(solid) + HBr(g) → MoBr* + 0.5 H2(g)", "rev-vdW-DF2": -1.55, "r²SCAN+rVV10": -1.74, "optB88-vdW": -1.61, "RPBE": -1.5, "range": "0.24 eV, 15% of their mean size (0.19 eV without RPBE)", "signs": "agree"}, "in_rev-vdW-DF2": {"bonded": "Mo to 2 Mo and 5 Si", "bonds_to_the_slab_Å": {"Mo1–Si(s)": [2.48, 2.51, 2.52, 2.57, 2.58], "Mo1–Mo(s)": [3.23, 3.24]}, "own_bonds_Å": {"Mo1–Br2": 2.43}, "bader_charge_e": -0.03, "bader_charges_e": {"Mo1": 0.43, "Br2": -0.46}, "work_function_eV": {"clean": 4.58, "with_it": 4.91}, "d_band_centre_of_the_bonded_atoms_when_clean_eV": -0.28, "largest_move_of_a_slab_atom_Å": 0.3, "wavenumbers_cm-1": "25 31 133 174 194 292", "poses_and_their_eV_above_it_on_the_structures_mesh": [["Mo to 2 Mo and 5 Si", 0.0], ["Mo to 1 Mo and 4 Si", 1.54]], "structure_Å": "Mo1 0.00 0.00 0.80; Br2 -0.14 -0.15 3.22; Si(s) 0.02 0.04 -1.78; Mo(s) -0.76 2.47 -1.15; Mo(s) 2.46 -0.74 -1.15; Si(s) 1.60 1.57 -0.28; Si(s) -1.58 -1.57 -0.48; Si(s) -2.25 0.83 0.06; Si(s) 0.82 -2.26 0.05"}, "run_times": ["a search for a fragment's poses with the learned potential PET-MAD (86 atoms): 186 s on 16 vCPUs (AMD EPYC).", "relaxations with a learned potential, and not DFT (86 atoms): 3 s on one shared H100.", "rev-vdW-DF2 relaxation of a slab, 6 runs (84 to 86 atoms): 23 to 167 s each on 16 vCPUs (AMD EPYC).", "rev-vdW-DF2 single point on a slab, with a search for lower electronic states, 3 runs (84 to 86 atoms): 16 to 263 s each on 16 vCPUs (AMD EPYC).", "r²SCAN+rVV10 single point on a slab, with a search for lower electronic states, 2 runs (84 to 86 atoms): 92 to 128 s each on 16 vCPUs (AMD EPYC).", "optB88-vdW single point on a slab, with a search for lower electronic states, 2 runs (84 to 86 atoms): 29 to 48 s each on 16 vCPUs (AMD EPYC).", "RPBE single point on a slab, with a search for lower electronic states, 2 runs (84 to 86 atoms): 41 to 44 s each on 16 vCPUs (AMD EPYC).", "rev-vdW-DF2 force constants of an adsorbate by finite differences in the DFT code (86 atoms): 150 s on 16 vCPUs (AMD EPYC)."]}